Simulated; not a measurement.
{"formula": "TiW", "space_group": "Pmmn", "property": "surface energy and work function", "of": {"face": "(0 0 1)", "terminations": ["Ti, with Ti at 0.43 Å beneath it as cut", "TiW, with W at 2.19 Å beneath it as cut"]}, "method": {"name": "r²SCAN on a slab", "program": "dft", "known_error": "In our r²SCAN tests, work functions were 0.2 eV too low on average and up to 0.7 (37 faces of 16 crystals), and five elements' mean surface energies within 21% of measurement; compounds' are untested."}, "notes": ["The surface stress is rough: in our test on one face of a metal, it went from 0.8 to 1.9 N/m with the mesh and the thickness.", "The cut breaks 28.2 Ti–Ti (2.98 to 3.07 Å) and 28.2 Ti–W (2.67 to 3.42 Å) bonds per nm², for the two new faces together.", "The slab's two sides differ, so its energy and stress are their means, and any pair of numbers is in the order of the terminations.", "The slab is bare and stoichiometric. A learned potential (PET-OMat) chose its cut and starting positions, from which r²SCAN relaxed it, with its middle held. A reconstruction may have been missed, and no other thickness was tried.", "The values leave out spin–orbit coupling."], "structure": {"origin_choice": 2, "cell": {"a": 3.167, "b": 4.487, "c": 9.157}, "sites": [["Ti", "2a", 0.25, 0.25, 0.0235], ["Ti", "2b", 0.25, 0.75, 0.2525], ["W", "2a", 0.25, 0.25, 0.4944], ["W", "2b", 0.25, 0.75, 0.7412]], "relaxed_in": "r²SCAN", "starting_structure": "a calculated one from the Open Quantum Materials Database", "slab": {"atoms": 16, "thickness_A": 18.3, "surface_cell": {"a": 3.17, "b": 4.49, "gamma": 90.0}}}, "values": {"mean_surface_energy_J_per_m2": 2.49, "work_function_eV": [4.34, 4.69], "mean_tensile_surface_stress_averaged_over_directions_N_per_m": 2.0, "outer_atoms_move_out_from_slab_middle_A": [{"Ti": -0.08}, {"W": -0.09, "Ti": -0.07}]}, "ground_state": {"method": "r²SCAN", "program": "dft", "energy_above_hull_meV_per_atom": 52, "magnetic_order": "none"}, "notes_on_the_results": {"notes": ["The remaining notes are on the crystal's structure and ground state.", "Another structure of this formula, one from OQMD in space group Cmmm, lies 7 meV per atom below the crystal."]}, "run_times": {"this_property": ["The learned potential PET-OMat, first guess at the structure, which DFT may not use (8 atoms): 7 s on 4 vCPUs (AMD EPYC).", "The learned potential PET-OMat, screening and relaxations of candidate slabs, 3 runs (at most 112 atoms): from 26 s (1 face) to 2.7 min (12 faces) on 16 vCPUs, summing to 3.9 min.", "r²SCAN relaxation in a fixed cell, 4 runs (cell with vacuum): from 35 s (24 atoms, 48 k-points, 7 steps) to 2.7 min (24 atoms, 48 k-points, 6 steps) on 16 vCPUs, summing to 5.0 min.", "r²SCAN single point, 7 runs: from 9 s (8 atoms, 1,620 k-points) to 58 s (24 atoms, 108 k-points, cell with vacuum) on 16 vCPUs, summing to 4.0 min.", "Together these used 3.4 vCPU-hours.", "These runs were for 4 cuts of its faces together."]}}